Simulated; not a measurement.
{"formula": "GdInI6", "space_group": "C2", "property": "electric field gradients and quadrupole couplings", "method": {"name": "r²SCAN+rVV10", "program": "dft", "known_error": "In our tests on 74 crystals, none a known magnet or with a U, 83 quadrupole couplings lay typically 10% from the measured ones, but small ones can be far off, and in four salts with nearly degenerate d orbitals Fe's Mössbauer splittings were mostly 1.6 to 3 times too large."}, "notes": ["The gradients are for atoms at rest. Vzz is the tensor's principal value of largest size. A coupling is the size of eQVzz/h, for the isotope's tabulated quadrupole moment Q (Stone, IAEA, INDC(NDS)-0833, 2021). A site's number counts its element's sites in the structure's order.", "Spin–orbit coupling is left out, which can move the gradients at and beside Gd, In and I. In our tests it moved some heavy elements' by next to nothing, and Bi's in Bi₂Se₃ by over half.", "The gradient at Gd is less sure than the known error says: in our tests on three metals, Gd's was 0.4 to 1.6 times the measured one.", "The gradients are those of the magnetic state, whose order, uneven filling of the orbitals or slight distortion can give a site a gradient or an asymmetry that the structure's symmetry forbids. Where it makes a site's atoms differ, the largest is given. An NQR line leaves out the hyperfine field of that order, which would split it.", "The remaining notes are on the crystal's structure and ground state.", "The gap of a halide in r²SCAN+rVV10 is typically 25 to 35% too narrow, by our tests.", "With spin–orbit coupling a gap in r²SCAN+rVV10 is usually too narrow, so it needn't be nearer the real one than the gap without.", "r²SCAN+rVV10 can choose the wrong magnetic order, or give one to a crystal that really has none."], "caution": "The crystal's structure or ground state is in some doubt; see the notes after the results.", "values": {"sites": {"Gd": {"Vzz_1e21_V_per_m2": 0.87, "asymmetry": 0.48, "isotope": "155Gd", "quadrupole_coupling_size_MHz": 26.7, "highest_NQR_line_MHz": 13.9}, "In": {"Vzz_1e21_V_per_m2": -1.2, "asymmetry": 0.48, "isotope": "115In", "quadrupole_coupling_size_MHz": 22.5, "highest_NQR_line_MHz": 3.68}, "I1": {"Vzz_1e21_V_per_m2": 31.6, "asymmetry": 0.76, "Vzz_axis": "towards a neighbouring In", "isotope": "127I", "quadrupole_coupling_size_MHz": 525, "highest_NQR_line_MHz": 144}, "I2": {"Vzz_1e21_V_per_m2": 33.5, "asymmetry": 0.72, "Vzz_axis": "towards a neighbouring In", "isotope": "127I", "quadrupole_coupling_size_MHz": 558, "highest_NQR_line_MHz": 154}, "I3": {"Vzz_1e21_V_per_m2": 31.6, "asymmetry": 0.75, "Vzz_axis": "towards a neighbouring In", "isotope": "127I", "quadrupole_coupling_size_MHz": 526, "highest_NQR_line_MHz": 145}}}, "structure": {"cell": {"a": 7.409, "b": 12.842, "c": 7.354, "beta": 109.27}, "sites": [["Gd", "2a", 0, 0, 0], ["In", "2a", 0, 0.6673, 0], ["I", "4c", 0.2396, 0.8282, 0.2528], ["I", "4c", 0.2396, 0.6671, 0.7536], ["I", "4c", 0.2433, 0.5077, 0.2501]], "relaxed_in": "r²SCAN+rVV10", "starting_structure": "a calculated one from the Open Quantum Materials Database"}, "ground_state": {"method": "r²SCAN+rVV10", "program": "dft", "energy_above_hull_meV_per_atom": 16, "magnetic_order": "ferromagnetic", "kind_of_order_is_decided_in_this_method": false}, "notes_on_the_results": {"notes": ["By Löwdin's projections, I1's p orbital along the axis of Vzz holds 1.60 electrons, and the two across it 1.82 each on average; I2's p orbital along the axis of Vzz holds 1.59 electrons, and the two across it 1.82 each on average; I3's p orbital along the axis of Vzz holds 1.60 electrons, and the two across it 1.82 each on average. These counts move charge from anions to cations, so they compare only between sites with like neighbours, and to about 0.03 electron. In our tests such counts followed large changes of a gradient, but not always those of about 10%.", "The remaining notes are on the crystal's structure and ground state.", "The magnetic order is undecided, since the lowest states are too close to rank with confidence. The spins lie 7.4 Å or more apart and hardly couple, so they would be paramagnetic at all but the lowest temperatures.", "The gap depends on the order: in r²SCAN+rVV10 and on the same k-points, another state, with opposed spins and no net moment, has a gap that is 0.06 eV wider."]}, "run_times": {"this_property": ["r²SCAN+rVV10 single point with electric field gradients (8 atoms, 180 k-points, spin-polarised): 2.0 min on 16 vCPUs (Intel Xeon).", "r²SCAN+rVV10 single point (8 atoms, 180 k-points, spin-polarised): 2.0 min on 16 vCPUs (Intel Xeon).", "Together these used 65 vCPU-minutes."]}}